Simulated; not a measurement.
{"material": "C2/m Hf₂Te(100) on P6₃/mmc Ti₃Al(0001)", "family": "joints between two conductors", "design": {"substrate": "Ti3Al", "film": "Hf2Te", "fit": 1}, "method": "One abrupt interface between two stoichiometric slabs in vacuum, at 0 K, with the film strained to the substrate. Indices are on the axes of each space group's standard setting. Each crystal was relaxed beforehand in r²SCAN+rVV10 in VASP. The learned potential PET-MAD ranked its faces and endings, and with D3 chose the arrangement, and but for magnetic metals and some other magnets set the film's thinning and inner displacements and each slab's far face, which DFT holds as they are. r²SCAN+rVV10 in our DFT code (PAW, 480 eV, dipole correction) relaxed up to 6 Å on each side of the interface, and the same atoms of each slab alone, for up to three pairs of endings. The values are those of the pair with the highest work of separation less the cost of its two cuts, which is the potential's less what the bare slabs gain in DFT.", "check_against_measurements": {"summary": "The works were compared with published values for 30 pairs. The 6 pairs of solid elements, whose values rest on estimated surface energies, were 0.27 J/m² off (root mean square), but the 24 of a metal on a carbide, nitride or boride, mostly measured as liquid drops and then raised by 28% (the median by which the solid metals' calculated surface energies exceed their liquids' measured surface tensions), were 1.3 J/m² too high on average, and their differences hardly beat predicting none (1.15 against 1.26 J/m²). The work functions of 41 faces, nearly all of elements, were 0.31 eV off, and 0.11 eV too low on average. Works between other compounds, and the distance, are unchecked. About a fifth of the library was added after this comparison: most of its magnets, ordered alloys and semimetals, every crystal of over 24 atoms, and those with Pr, Nd or a noble gas.", "properties": {"work of separation": {"bar": "missed, with an error in a change of 1.18 J/m², against a bar of 0.45 and 1.44 for predicting no change", "least_change_taken_as_resolved": "1.45 J/m²"}, "contact potential": {"bar": "missed, with an error in a change of 0.41 eV, against a bar of 0.30 and 0.82 for predicting no change", "least_change_taken_as_resolved": "0.45 eV"}}}, "warnings": ["Nothing tests how far the two crystals would react in time, or whether this interface could be grown. Other faces, endings or oxygen contents can give very different values."], "substrate": {"formula": "Ti3Al", "space_group": "P6_3/mmc", "lattice_lengths_A": [5.74, 5.74, 4.624], "face": "(0001)", "cells_in_the_ending": 1, "outer_planes_before_relaxing": "Ti₃Al, Ti₃Al at 2.3 Å", "on_the_relaxed_bare_face": "each element's outermost atom lies at a depth of 0.0 Å for Al and 0.1 Å for Ti", "bare_work_function_eV": 4.35}, "film": {"formula": "Hf2Te", "space_group": "C2/m", "lattice_lengths_A": [15.157, 3.735, 10.036], "face": "(100)", "cells_in_the_ending": 1, "outer_planes_before_relaxing": "Hf₂Te, Te at 0.8 Å, Hf at 2.1 Å, Hf₂ at 2.5 Å", "on_the_relaxed_bare_face": "each element's outermost atom lies at a depth of 0.0 Å for Te and 0.3 Å for Hf", "note": "The lattice lengths are the unstrained crystal's, and the bare levels the strained film's.", "bare_work_function_eV": 4.06}, "fit": "3 cells of Hf₂Te(100) on 4 of Ti₃Al(0001), with [001] along [1-100], in 114.2 Å² and 152 atoms; the film is strained by +2.5% and −0.9% in the plane and −0.9% along its normal", "values": {"work_of_separation_J_per_m2": 2.68, "shortest_distance_across_A": 2.77, "contact_potential_eV": -0.29}, "standard_errors": {}, "definitions": {"work_of_separation_J_per_m2": "The energy to part the interface into two relaxed slabs, with the film still strained.", "shortest_distance_across_A": "The shortest distance between an atom of the substrate and one of the film.", "contact_potential_eV": "The film's work function less the substrate's, on the bare faces that join."}, "search": ["the learned potential PET-MAD, with D3's dispersion, relaxed 32 placings, and has a work of separation of 2.84 J/m² for this one", "Ti₃Al ends, before relaxing and in one cell of its face, in Ti₃Al, Ti₃Al at 2.3 Å", "Hf₂Te ends, before relaxing and in one cell of its face, in Hf₂Te, Te at 0.8 Å, Hf at 2.1 Å, Hf₂ at 2.5 Å"], "other_endings": [], "bonding": "shortest distance across 2.77 Å (Te–Ti, the film's atom first); contacts within 1.17 times their covalent radii and 0.7 Å of both atoms' shortest: Te–Ti 10.5 per nm² at 2.77–3.25 Å, Hf–Al 5.3 per nm² at 2.84–3.25 Å, Hf–Ti 12.3 per nm² at 2.86–3.52 Å, Te–Al 1.8 per nm² at 2.99 Å", "structure": {"cell_A": [[0.0, 9.943, 0.0], [-11.481, 0.0, 0.0], [0.0, 0.0, 38.4]], "symbols": "Ti Ti Ti Al Ti Ti Ti Al Ti Ti Ti Al Ti Ti Ti Al Ti Ti Ti Al Ti Ti Ti Al Ti Ti Ti Al Ti Ti Ti Al Ti Ti Ti Al Ti Ti Ti Al Ti Ti Ti Al Ti Ti Ti Al Ti Ti Ti Al Ti Ti Ti Al Ti Ti Ti Al Ti Ti Ti Al Ti Ti Ti Al Ti Ti Ti Al Ti Ti Ti Al Ti Ti Ti Al Te Hf Hf Te Hf Hf Hf Hf Te Hf Hf Te Te Hf Hf Te Hf Hf Hf Hf Te Hf Hf Te Te Hf Hf Te Hf Hf Hf Hf Te Hf Hf Te Te Hf Hf Te Hf Hf Hf Hf Te Hf Hf Te Te Hf Hf Te Hf Hf Hf Hf Te Hf Hf Te Te Hf Hf Te Hf Hf Hf Hf Te Hf Hf Te", "substrate_atoms": 80, "positions_from_the_learned_potential_A": [[-4.22, 0.87, 7.24], [-2.87, 3.21, 7.23], [-1.53, 0.88, 7.23], [-5.74, 3.31, 7.13], [-4.32, 4.13, 9.46], [-5.74, 1.68, 9.46], [-7.15, 4.13, 9.46], [-2.87, 1.66, 9.51], [-4.28, 0.85, 11.8], [-2.87, 3.28, 11.8], [-1.46, 0.85, 11.8], [-5.74, 3.31, 11.8], [-4.34, 4.15, 14.1], [-5.74, 1.69, 14.19], [-7.14, 4.16, 14.1], [-2.88, 1.63, 14.1], [-4.19, 0.92, 16.56], [-2.85, 3.24, 16.34], [-1.41, 0.74, 16.33], [-5.74, 3.42, 16.45], [-7.09, 5.85, 7.24], [-5.74, 8.18, 7.23], [-4.4, 5.85, 7.23], [-8.61, 8.28, 7.13], [-7.2, 9.1, 9.46], [-8.61, 6.66, 9.46], [-10.02, 9.1, 9.46], [-5.74, 6.63, 9.51], [-7.15, 5.82, 11.8], [-5.74, 8.25, 11.8], [-4.34, 5.82, 11.8], [-8.61, 8.29, 11.8], [-7.22, 9.14, 14.13], [-8.62, 6.66, 14.08], [-10.09, 9.06, 14.15], [-5.74, 6.7, 14.05], [-7.12, 5.92, 16.24], [-5.74, 8.42, 16.33], [-4.36, 5.92, 16.24], [-8.61, 8.31, 16.31], [-9.96, 0.87, 7.24], [-8.61, 3.21, 7.23], [-7.27, 0.88, 7.23], [-0.0, 3.31, 7.13], [-10.07, 4.13, 9.46], [-11.48, 1.68, 9.46], [-1.41, 4.13, 9.46], [-8.61, 1.66, 9.51], [-10.02, 0.85, 11.8], [-8.61, 3.28, 11.8], [-7.21, 0.85, 11.8], [-0.0, 3.31, 11.8], [-10.07, 4.09, 14.08], [-11.48, 1.68, 14.1], [-1.4, 4.09, 14.08], [-8.6, 1.64, 14.09], [-10.08, 0.74, 16.33], [-8.64, 3.24, 16.34], [-7.29, 0.92, 16.56], [-0.0, 3.18, 16.46], [-1.35, 5.85, 7.24], [-0.0, 8.18, 7.23], [-10.14, 5.85, 7.23], [-2.87, 8.28, 7.13], [-1.45, 9.1, 9.46], [-2.87, 6.66, 9.46], [-4.28, 9.1, 9.46], [-11.48, 6.63, 9.51], [-1.41, 5.82, 11.8], [-0.0, 8.25, 11.8], [-10.08, 5.82, 11.8], [-2.87, 8.29, 11.8], [-1.39, 9.06, 14.15], [-2.86, 6.66, 14.08], [-4.25, 9.14, 14.13], [-11.48, 6.59, 14.14], [-1.49, 5.63, 16.32], [-0.0, 8.01, 16.72], [-9.99, 5.63, 16.33], [-2.87, 8.31, 16.31], [-1.92, 0.72, 31.27], [-3.83, 2.93, 31.13], [-1.92, 5.21, 30.84], [-3.83, 7.42, 30.47], [-3.83, 0.07, 29.18], [-1.92, 2.62, 28.81], [-3.83, 4.89, 28.61], [-1.92, 7.44, 28.27], [-1.92, 0.12, 26.97], [-3.83, 2.25, 26.33], [-1.92, 4.57, 26.27], [-3.83, 6.81, 26.18], [-0.0, 0.74, 23.73], [-1.92, 2.98, 23.64], [-0.0, 5.3, 23.58], [-1.9, 7.48, 22.95], [-1.84, 0.13, 21.56], [-0.0, 2.65, 21.24], [-1.93, 4.96, 21.18], [-3.85, 7.48, 20.83], [-3.81, 0.06, 19.39], [-1.9, 2.28, 18.85], [-3.86, 4.54, 18.77], [-1.99, 6.87, 18.75], [-5.74, 0.72, 31.27], [-7.66, 2.93, 31.13], [-5.74, 5.21, 30.84], [-7.66, 7.42, 30.47], [-7.66, 0.07, 29.18], [-5.74, 2.62, 28.81], [-7.66, 4.89, 28.61], [-5.74, 7.44, 28.27], [-5.74, 0.12, 26.97], [-7.66, 2.25, 26.33], [-5.74, 4.57, 26.27], [-7.66, 6.81, 26.18], [-3.83, 0.74, 23.73], [-5.74, 2.98, 23.64], [-3.83, 5.3, 23.58], [-5.74, 7.46, 23.0], [-5.74, 0.09, 21.63], [-3.81, 2.62, 21.28], [-5.74, 4.95, 21.16], [-7.63, 7.48, 20.84], [-7.67, 0.06, 19.39], [-5.74, 2.14, 18.96], [-7.63, 4.54, 18.77], [-5.74, 6.83, 18.67], [-9.57, 0.72, 31.27], [-0.0, 2.93, 31.13], [-9.57, 5.21, 30.84], [-0.0, 7.42, 30.47], [-0.0, 0.07, 29.18], [-9.57, 2.62, 28.81], [-0.0, 4.89, 28.61], [-9.57, 7.44, 28.27], [-9.57, 0.12, 26.97], [-0.0, 2.25, 26.33], [-9.57, 4.57, 26.27], [-0.0, 6.81, 26.18], [-7.66, 0.74, 23.73], [-9.57, 2.98, 23.64], [-7.66, 5.3, 23.58], [-9.58, 7.48, 22.95], [-9.65, 0.13, 21.56], [-7.68, 2.62, 21.28], [-9.55, 4.96, 21.18], [-0.0, 7.55, 20.77], [-0.0, 0.03, 19.07], [-9.59, 2.28, 18.85], [-0.0, 4.74, 18.81], [-9.49, 6.88, 18.75]], "relaxed_positions_A": [[-4.22, 0.87, 7.24], [-2.87, 3.21, 7.23], [-1.53, 0.88, 7.23], [-5.74, 3.31, 7.13], [-4.32, 4.13, 9.46], [-5.74, 1.68, 9.46], [-7.15, 4.13, 9.46], [-2.87, 1.66, 9.51], [-4.28, 0.85, 11.8], [-2.87, 3.28, 11.8], [-1.46, 0.85, 11.8], [-5.74, 3.31, 11.8], [-4.34, 4.15, 14.12], [-5.74, 1.69, 14.18], [-7.14, 4.15, 14.12], [-2.89, 1.63, 14.1], [-4.19, 0.92, 16.57], [-2.83, 3.24, 16.35], [-1.4, 0.77, 16.33], [-5.74, 3.4, 16.46], [-7.09, 5.85, 7.24], [-5.74, 8.18, 7.23], [-4.4, 5.85, 7.23], [-8.61, 8.28, 7.13], [-7.2, 9.1, 9.46], [-8.61, 6.66, 9.46], [-10.02, 9.1, 9.46], [-5.74, 6.63, 9.51], [-7.15, 5.82, 11.8], [-5.74, 8.25, 11.8], [-4.34, 5.82, 11.8], [-8.61, 8.29, 11.8], [-7.23, 9.14, 14.12], [-8.6, 6.65, 14.09], [-10.09, 9.05, 14.15], [-5.74, 6.68, 14.05], [-7.13, 5.94, 16.27], [-5.74, 8.37, 16.28], [-4.35, 5.95, 16.27], [-8.61, 8.3, 16.3], [-9.96, 0.87, 7.24], [-8.61, 3.21, 7.23], [-7.27, 0.88, 7.23], [-0.0, 3.31, 7.13], [-10.07, 4.13, 9.46], [-11.48, 1.68, 9.46], [-1.41, 4.13, 9.46], [-8.61, 1.66, 9.51], [-10.02, 0.85, 11.8], [-8.61, 3.28, 11.8], [-7.21, 0.85, 11.8], [0.0, 3.31, 11.8], [-10.08, 4.09, 14.09], [-11.48, 1.68, 14.11], [-1.4, 4.09, 14.09], [-8.59, 1.63, 14.1], [-10.08, 0.77, 16.33], [-8.66, 3.24, 16.35], [-7.29, 0.92, 16.57], [-0.0, 3.2, 16.47], [-1.35, 5.85, 7.24], [-0.0, 8.18, 7.23], [-10.14, 5.85, 7.23], [-2.87, 8.28, 7.13], [-1.45, 9.1, 9.46], [-2.87, 6.66, 9.46], [-4.28, 9.1, 9.46], [-11.48, 6.63, 9.51], [-1.41, 5.82, 11.8], [0.0, 8.25, 11.8], [-10.08, 5.82, 11.8], [-2.87, 8.29, 11.8], [-1.39, 9.05, 14.15], [-2.88, 6.65, 14.09], [-4.25, 9.14, 14.12], [-11.48, 6.6, 14.14], [-1.47, 5.64, 16.34], [-0.0, 8.01, 16.73], [-10.01, 5.64, 16.34], [-2.87, 8.3, 16.3], [-1.92, 0.8, 31.33], [-3.83, 3.02, 31.2], [-1.92, 5.29, 30.9], [-3.83, 7.51, 30.53], [-3.83, 0.16, 29.24], [-1.92, 2.71, 28.87], [-3.83, 4.97, 28.67], [-1.92, 7.53, 28.33], [-1.92, 0.2, 27.04], [-3.83, 2.33, 26.39], [-1.91, 4.65, 26.33], [-3.83, 6.89, 26.24], [-0.0, 0.82, 23.8], [-1.91, 3.06, 23.7], [-0.0, 5.38, 23.64], [-1.89, 7.55, 23.01], [-1.85, 0.16, 21.61], [-0.0, 2.7, 21.25], [-1.92, 5.01, 21.26], [-3.84, 7.56, 20.87], [-3.82, 0.11, 19.44], [-1.9, 2.28, 18.88], [-3.86, 4.55, 18.85], [-1.99, 6.87, 18.77], [-5.74, 0.8, 31.33], [-7.66, 3.02, 31.2], [-5.74, 5.29, 30.9], [-7.66, 7.51, 30.53], [-7.66, 0.16, 29.24], [-5.74, 2.71, 28.87], [-7.66, 4.97, 28.67], [-5.74, 7.53, 28.33], [-5.74, 0.2, 27.04], [-7.66, 2.33, 26.39], [-5.74, 4.65, 26.33], [-7.66, 6.89, 26.24], [-3.83, 0.82, 23.8], [-5.74, 3.06, 23.7], [-3.83, 5.38, 23.64], [-5.74, 7.53, 23.04], [-5.74, 0.14, 21.67], [-3.79, 2.67, 21.31], [-5.74, 5.0, 21.23], [-7.65, 7.56, 20.87], [-7.67, 0.11, 19.44], [-5.74, 2.18, 19.01], [-7.62, 4.55, 18.85], [-5.74, 6.85, 18.68], [-9.57, 0.8, 31.33], [-0.0, 3.02, 31.2], [-9.57, 5.29, 30.9], [-0.0, 7.51, 30.53], [-0.0, 0.16, 29.24], [-9.57, 2.71, 28.87], [-0.0, 4.97, 28.67], [-9.57, 7.53, 28.33], [-9.57, 0.2, 27.04], [-0.0, 2.33, 26.39], [-9.57, 4.65, 26.33], [-0.0, 6.89, 26.24], [-7.66, 0.82, 23.8], [-9.57, 3.06, 23.7], [-7.66, 5.38, 23.64], [-9.59, 7.55, 23.01], [-9.64, 0.16, 21.61], [-7.69, 2.67, 21.31], [-9.56, 5.01, 21.26], [-0.0, 7.6, 20.81], [-0.0, 0.07, 19.18], [-9.59, 2.28, 18.88], [-0.0, 4.73, 18.87], [-9.5, 6.87, 18.77]], "largest_force_eV_per_A": 0.063}, "run_times": ["structure search with the learned potential PET-MAD and D3 (152 atoms): 180 s on 16 vCPUs (AMD EPYC).", "r²SCAN+rVV10 relaxation of a slab in our DFT code, 3 runs (72 to 152 atoms): 220 to 1,351 s each on 16 vCPUs (Intel Xeon).", "r²SCAN+rVV10 single point of a slab in our DFT code (152 atoms): 778 s on 60 vCPUs (Intel Xeon).", "r²SCAN+rVV10 single point of a slab in our DFT code, 2 runs (72 to 80 atoms): 205 to 433 s each on 16 vCPUs (Intel Xeon)."]}